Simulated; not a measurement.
{"series": "Na on Ga's site in GaN, at each charge, as a scatterer of heat", "what_changes": "the charge", "about": "These values are gathered from the members' own records, and the series may have further members that aren't given here. A pair of members is compared in the methods that have both. The methods disagree on it if two put it in opposite orders, each by more than any stated margin, and it's otherwise too close to tell if one is within that margin. Signs are counted likewise. A percentage is null where the mean size is within the margin. Agreement between methods doesn't show that they're right.", "quantities": [{"quantity": "the thermal resistivity that 1e20 defects per cm³ add at 300 K, in m K/kW", "methods_and_checks": ["Each value is from VASP's force constants in that method, our T-matrix for one defect, and phono3py's Boltzmann equation, with our own sum over the three lowest branches. HSE06 and PBEsol take part of their force constants from r²SCAN, so the three aren't independent. Scattering by free carriers is left out, and for dopants that give them the measured added resistivity is typically four times r²SCAN's. For other impurities r²SCAN's is typically off by a factor of 1.6, either way. Both missed our pass mark of 1.5. Defects nearly always lower the conductivity, so the tally of signs says little here."], "members": [{"member": "a charge of +1", "r²SCAN": 8.07, "HSE06": 7.96}, {"member": "a charge of −2", "r²SCAN": 3.51, "HSE06": 3.31, "PBEsol": 3.51}], "agreement": {"all methods": {"on_each_member's_sign": {"agree": 2, "disagree": 0}, "on_each_pair's_order": {"agree": 1, "disagree": 0}}, "HSE06 against r²SCAN": {"on_each_member's_sign": {"agree": 2, "disagree": 0}, "on_each_pair's_order": {"agree": 1, "disagree": 0}, "mean_difference": -0.155, "mean_absolute_difference_as_percent_of_the_mean_size": 2.7, "mean_absolute_difference_in_changes_between_members_as_percent_of_their_mean_size": 2.0}}}, {"quantity": "the fall in the conductivity, as a mean over directions, at 300 K with 1e20 defects per cm³, in per cent", "methods_and_checks": ["Each value is from VASP's force constants in that method, our T-matrix for one defect, and phono3py's Boltzmann equation, with our own sum over the three lowest branches. HSE06 and PBEsol take part of their force constants from r²SCAN, so the three aren't independent. Scattering by free carriers is left out, and for dopants that give them the measured added resistivity is typically four times r²SCAN's. For other impurities r²SCAN's is typically off by a factor of 1.6, either way. Both missed our pass mark of 1.5. Defects nearly always lower the conductivity, so the tally of signs says little here."], "members": [{"member": "a charge of +1", "r²SCAN": 65.6, "HSE06": 65.1}, {"member": "a charge of −2", "r²SCAN": 45.3, "HSE06": 43.7, "PBEsol": 43.7}], "agreement": {"margin": 1.0, "all methods": {"on_each_member's_sign": {"agree": 2, "disagree": 0}, "on_each_pair's_order": {"agree": 1, "disagree": 0}}, "HSE06 against r²SCAN": {"on_each_member's_sign": {"agree": 2, "disagree": 0}, "on_each_pair's_order": {"agree": 1, "disagree": 0}, "mean_difference": -1.05, "mean_absolute_difference_as_percent_of_the_mean_size": 1.9, "mean_absolute_difference_in_changes_between_members_as_percent_of_their_mean_size": 5.4}}}, {"quantity": "the guest's mean stiffness against being moved alone, as a change in per cent from that of the atom that it replaces", "methods_and_checks": ["Each value is from VASP's force constants in that method, our T-matrix for one defect, and phono3py's Boltzmann equation, with our own sum over the three lowest branches. HSE06 and PBEsol take part of their force constants from r²SCAN, so the three aren't independent. Scattering by free carriers is left out, and for dopants that give them the measured added resistivity is typically four times r²SCAN's. For other impurities r²SCAN's is typically off by a factor of 1.6, either way. Both missed our pass mark of 1.5."], "members": [{"member": "a charge of +1", "r²SCAN": -68.0, "HSE06": -70.0}, {"member": "a charge of −2", "r²SCAN": -55.0, "HSE06": -55.0, "PBEsol": -54.0}], "agreement": {"margin": 2.0, "all methods": {"on_each_member's_sign": {"agree": 2, "disagree": 0}, "on_each_pair's_order": {"agree": 1, "disagree": 0}}, "HSE06 against r²SCAN": {"on_each_member's_sign": {"agree": 2, "disagree": 0}, "on_each_pair's_order": {"agree": 1, "disagree": 0}, "mean_difference": -1.0, "mean_absolute_difference_as_percent_of_the_mean_size": 1.6, "mean_absolute_difference_in_changes_between_members_as_percent_of_their_mean_size": 15.4}}}]}